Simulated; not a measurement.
{"formula": "MnVF5·2H2O", "space_group": "Imma", "property": "altermagnetism and spin splitting", "method": {"name": "r²SCAN+U (U = 1.7 eV on Mn and 1 eV on V)", "program": "dft", "known_error": "Its classing of a given order agreed with a second analysis for all 137 antiferromagnets in our tests, and r²SCAN overstated the largest splitting by 40% in the one metal that we set against photoemission (Yang et al., arXiv:2405.12575)."}, "notes": ["These values belong to the calculated collinear order, which may well not be the real one, and another order would have others.", "A mean splitting is over a k-mesh with points where symmetry allows no splitting, which in our tests made it typically 5% too low, and can hide most of a small one.", "The remaining notes are on the crystal's structure and ground state.", "In our tests on five chlorides and bromides, the gap in r²SCAN with a U was up to 1.5 eV too narrow. We have tested no fluoride, whose gap may be several eV too narrow.", "r²SCAN+U can choose the wrong magnetic order, or give one to a crystal that really has none."], "caution": "The crystal's structure or ground state is in some doubt; see the notes after the results.", "structure": {"cell": {"a": 7.666, "b": 10.916, "c": 6.574}, "sites": [["Mn", "4a", 0, 0, 0], ["V", "4c", 0.25, 0.25, 0.25], ["O", "8h", 0, 0.0695, 0.6946], ["H", "16j", 0.1011, 0.0917, 0.6135], ["F", "4e", 0, 0.25, 0.3292], ["F", "16j", 0.2103, 0.1248, 0.0497]], "relaxed_in": "r²SCAN+U (U = 1.7 eV on Mn and 1 eV on V)", "starting_structure": "a calculated one from the Materials Project"}, "values": {"is_altermagnet": true, "largest_spin_moment_within_a_sphere_μB": 4.29, "wave_type": "d", "mean_splitting_in_the_top_1_eV_of_filled_states_eV": 0.045, "mean_splitting_in_the_bottom_1_eV_of_empty_states_eV": 0.007, "largest_splitting_in_those_filled_states_eV": 0.382, "is_clearly_below_other_sorts_of_order": false, "best_other_order_less_best_altermagnet_meV_per_magnetic_atom": 0.0}, "ground_state": {"method": "r²SCAN+U", "program": "dft", "energy_above_hull_meV_per_atom": 0, "magnetic_order": "antiferromagnetic", "kind_of_order_is_decided_in_this_method": false}, "notes_on_the_results": {"notes": ["In the calculated order, spins are opposed in half of the Mn–V pairs at 3.72 Å and in all of the V–V pairs at 3.83 Å. The real crystal's pattern can be another.", "It is an altermagnet, of d-wave type. No translation or inversion takes one spin's atoms to the other's, but a twofold rotation does. So the two spins' bands are split, with a sign that changes across two surfaces through Γ. Of the orders that were searched, the best that isn't an altermagnet lies within 0.5 meV per Mn or V atom of it, which is too close to rank. That compares the best order of each sort on the structure and k-points of the search's rougher runs, and so leaves out what each gains by relaxing. The two oppose about the same shares of the near pairs of spins, so a list of orders by those shares may show them as one. An order that alternates from cell to cell is no altermagnet. For each of the 5 distinct ways to double the cell, the one that is most like this order was also run, with no atom moved from this order's own relaxed structure. The lowest of those, which alternates across the (010) planes, lies within 0.5 meV per Mn or V atom of it, which is too close to rank. The energy that is given for the best other order counts the lowest of the doubled cells too.", "The splittings leave out spin–orbit coupling, and are between each band and the same band of the other spin at its k-point. The largest splitting found in the top 1 eV of the filled states is 0.38 eV, between −1.22 and −0.84 eV from the valence top, at the zone-boundary point k = (0, 0.5, 0.5). Bands are paired in order of energy, which understates a splitting where they cross. Here k is in the reciprocal axes of the conventional cell.", "The remaining notes are on the crystal's structure and ground state.", "The magnetic order is undecided, since the lowest states are too close to rank with confidence.", "The gap depends on the order: in r²SCAN+U and on the same k-points, another state, with a net moment of 5.0 μB per formula unit, has a gap that is 0.05 eV narrower."]}, "run_times": {"this_property": ["r²SCAN+U single point, 6 runs (spin-polarised): from 34 s (26 atoms, 128 k-points) to 1.8 min (52 atoms, 64 k-points) on 16 vCPUs (AMD EPYC), summing to 7.5 min."]}}